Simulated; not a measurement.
{"formula": "Mg4Zn3In", "space_group": "P4/mmm", "property": "relaxed structure and formation energy", "method": {"name": "r²SCAN", "program": "dft", "known_error": "On alloys and other crystals with few anions or none in our tests, it missed measured formation enthalpies by 0.05 eV per atom and volumes by 1.5% on average. Its competing phases and elements may have used any of our builds. Put on one zero, their energies agreed within 0.13 meV per atom in nine of ten, but about one magnetic run in fifty ended in another state."}, "notes": ["DFT took every step of the relaxation. No distortion of lower symmetry was looked for, except any that an order of spins or orbitals brings, so the crystal may be unstable against one.", "The hull is built from a list of measured and predicted phases of these elements, in the same method. Most of those were relaxed by a learned potential and then loosely by DFT, which in a few left the potential's cell as it was.", "The states at the Fermi level are averaged over about 0.1 eV.", "A label such as Zn1 counts that element's sites, in the structure's order.", "The formation energy is relative to hcp Mg, hcp Zn and tetragonal In.", "Our list of phases has no other structure of this formula, so none was compared."], "caution": "Some of these results are doubtful; see the notes after them.", "structure": {"cell": {"a": 4.691, "c": 6.826}, "sites": [["Mg", "4i", 0, 0.5, 0.2342], ["Zn", "1a", 0, 0, 0], ["Zn", "1b", 0, 0, 0.5], ["Zn", "1c", 0.5, 0.5, 0], ["In", "1d", 0.5, 0.5, 0.5]], "relaxed_in": "r²SCAN", "before_relaxation": {"source": "a calculated one from the Alexandria database", "space_group": "P4/mmm", "cell": {"a": 4.699, "c": 7.038}, "sites": [["Mg", "4i", 0, 0.5, 0.2333], ["Zn", "1a", 0, 0, 0], ["Zn", "1b", 0, 0, 0.5], ["Zn", "1c", 0.5, 0.5, 0], ["In", "1d", 0.5, 0.5, 0.5]]}}, "values": {"formation_energy_eV_per_atom": -0.061, "energy_above_hull_meV_per_atom": 84, "cohesive_energy_eV_per_atom": 1.77, "band_gap_eV": 0.0, "states_at_fermi_level_per_eV_per_atom": 0.35, "unenhanced_sommerfeld_coefficient_mJ_per_K2_per_mol_of_atoms": 0.82, "density_g_per_cm3": 4.51, "volume_Å3_per_atom": 18.77, "magnetic_order": "none", "dimensions_of_bonding": 3, "is_polar": false, "nearest_neighbours_Å": {"Mg–Zn": 2.84, "Mg–In": 2.97}, "neighbours": {"Mg": "6 Zn (4 at 2.84 and 2 at 2.97 Å), 2 In at 2.97 Å and 5 Mg (1 at 3.20 and 4 at 3.32 Å)", "Zn1": "8 Mg at 2.84 Å and 6 Zn (4 at 3.32 and 2 at 3.41 Å)", "Zn2": "8 Mg at 2.97 Å and 4 In at 3.32 Å", "Zn3": "8 Mg at 2.84 Å, 4 Zn at 3.32 Å and 2 In at 3.41 Å", "In": "8 Mg at 2.97 Å and 6 Zn (4 at 3.32 and 2 at 3.41 Å)"}, "lowest_mixture_of_other_formulas": [{"formula": "MgZn2", "space_group": "P6_3/mmc", "share_of_atoms": 0.562, "formation_energy_eV_per_atom": -0.165, "structure_is_from": "the Materials Project"}, {"formula": "Mg5In2", "space_group": "Ibam", "share_of_atoms": 0.438, "formation_energy_eV_per_atom": -0.119, "structure_is_from": "the Materials Project"}], "energy_above_that_mixture_meV_per_atom": 84}, "notes_on_the_results": {"notes": ["Started from a learned potential's guess instead, DFT relaxes the crystal into another form, which isn't clearly lower.", "No lower state came from starting with parallel spins."]}, "run_times": {"relaxation_and_ground_state": ["The learned potential PET-MAD, first guess at the structure, which DFT may not use (8 atoms): 10 s on 4 vCPUs (AMD EPYC).", "r²SCAN single point, 10 runs (8 atoms): from 5 s (216 k-points, light settings) to 11 s (576 k-points) on 4 vCPUs (AMD EPYC), summing to 83 s.", "r²SCAN relaxation, 3 runs (8 atoms): from 9 s (96 k-points, 4 steps) to 20 s (256 k-points, 7 steps) on 4 vCPUs (AMD EPYC), summing to 43 s.", "r²SCAN relaxation (8 atoms, 576 k-points, 5 steps): 9 s on 16 vCPUs (AMD EPYC).", "r²SCAN single point with band energies (8 atoms, 294 k-points, bands at 157 k-points): 14 s on 4 vCPUs (AMD EPYC).", "Together these used 12 vCPU-minutes."]}}